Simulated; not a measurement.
{"formula": "Ca2P2S6", "space_group": "P2_1/c", "property": "orbital make-up of the electronic states", "method": {"name": "r²SCAN, with Löwdin's projections of the states", "program": "our DFT code", "known_error": "In our tests on 61 crystals, our DFT code and VASP agreed within 0.05 eV on a centre and 1 point on a share nine times in ten, but another choice of orbitals often changes a share by 10 to 60% of itself, and typically moves a centre by 0.1 eV, or by 0.3 for an early metal's d and 0.7 for a metal's p."}, "notes": ["Our DFT code projects the states on free atoms' orbitals, made orthogonal by Löwdin's method, and our own script averages over energy, so counts and shares are approximate.", "A shell's centre is the mean energy of the middle 80% of its filled states, over all its element's atoms, and its marks are the means around their 10% and 90% points. Its count includes its share of the bonds, so a formally empty shell has one too.", "Energies are from the valence-band top, and states are counted down to −17 eV. A shell may have gaps between its marks, so its centre is a mean and needn't be a level. Weight in a distant band can pull a mark far out, and the centre too.", "The shares of the highest filled and the lowest empty state are means over any states that are degenerate with them. Those within 0.3 eV can differ, since a flatter band nearby can outweigh that state.", "The rest of the states lies in shells that aren't named, such as most elements' outer s, or in no orbital, as between the atoms. Most metals' empty p shells aren't projected on, so their neighbours' counts and shares take in part of that weight.", "The empty d shell of Ca is projected on for the shares, and not for the counts.", "The d shell of Ca is wide enough to take in part of the neighbours' states, so its weight in the filled states can be too high.", "The remaining notes are on the crystal's structure and ground state.", "The gap in r²SCAN is typically 20 to 30% too narrow, by our tests."], "structure": {"cell": {"a": 6.573, "b": 7.32, "c": 11.134, "beta": 124.06}, "sites": [["Ca", "4e", 0.213, 0.1192, 0.2523], ["P", "4e", 0.1354, 0.6086, 0.066], ["S", "4e", 0.0796, 0.1937, 0.9325], ["S", "4e", 0.2752, 0.6931, 0.9532], ["S", "4e", 0.3833, 0.0069, 0.7592]], "relaxed_in": "r²SCAN", "starting_structure": "a calculated one from the Materials Project"}, "values": {"filled_shells": {"P 3p": {"electrons_per_atom": 2.9, "centre_eV": null, "lower_mark_eV": null, "upper_mark_eV": -2.6}, "S 3p": {"electrons_per_atom": 4.8, "centre_eV": -1.99, "lower_mark_eV": -5.3, "upper_mark_eV": -0.4}}, "shares_within_0.3_eV_of_the_valence_band_top_percent": {"S 3p": 90, "Ca 3d": 4, "P 3p": 3, "the rest": 4}, "shares_within_0.3_eV_of_the_conduction_band_bottom_percent": {"S 3p": 31, "Ca 3d": 22, "P 3p": 14, "the rest": 33}, "shares_of_the_highest_filled_state_percent": {"S 3p": 91, "Ca 3d": 3, "P 3p": 3, "the rest": 4}, "shares_of_the_lowest_empty_state_percent": {"S 3p": 35, "Ca 3d": 21, "P 3p": 7, "the rest": 36}}, "ground_state": {"method": "r²SCAN", "program": "our DFT code", "energy_above_hull_meV_per_atom": 0, "magnetic_order": "none"}, "notes_on_the_results": {"notes": ["Part of P 3p lies far down, among the s bands, which pull its lower mark down to −12.6 eV, and can pull its centre too, which comes out at −6.94 eV, so neither is given as a value."]}, "run_times": {"this_property": ["Our DFT code, r²SCAN single point with density of states, 2 runs (20 atoms, 48 k-points, 432-point k-mesh for the density of states): 20 to 49 s each on 16 vCPUs (AMD EPYC).", "Of these, the runs added for the analysis of the shells used 13 vCPU-minutes.", "Of these, the runs added for the analysis of the band edges used 5.3 vCPU-minutes."]}}